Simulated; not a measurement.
{"formula": "Rb2Cr(SO4)2·6H2O", "space_group": "P2_1/c", "property": "refractive index and optical absorption", "method": {"name": "r²SCAN+U by independent particles, moved to HSE06's gap, without excitons, local fields, phonons or spin–orbit coupling", "program": "dft", "known_error": "We have no test on magnets, and in our tests on 54 other crystals with direct gaps over 1.2 eV, it missed the refractive index measured below the gap by 3% on average."}, "notes": ["In a magnet one shift for all transitions is crude, and those within an ion's own shell, which colour many such crystals, are missing.", "The onsets share the error of HSE06's gap. In our tests on 44 magnetic insulators of 3d metals, HSE06 missed the measured gap, mostly an edge of absorption, by 0.7 eV on average, and was usually too wide.", "The remaining notes are on the crystal's structure and ground state.", "In our tests on oxides, the gap in r²SCAN with a U missed measured ones by 0.5 eV on average, and was about as often too wide as too narrow.", "r²SCAN+U can choose the wrong magnetic order, or give one to a crystal that really has none."], "caution": "The crystal's structure or ground state is in some doubt; see the notes after the results.", "structure": {"cell": {"a": 6.258, "b": 12.404, "c": 9.311, "beta": 104.83}, "sites": [["Rb", "4e", 0.3444, 0.1519, 0.6186], ["Cr", "2a", 0, 0, 0], ["H", "4e", 0.0186, 0.6972, 0.6771], ["H", "4e", 0.0833, 0.6063, 0.7962], ["H", "4e", 0.0866, 0.1225, 0.2392], ["H", "4e", 0.3186, 0.0903, 0.2086], ["H", "4e", 0.3222, 0.6447, 0.5322], ["H", "4e", 0.3376, 0.5654, 0.4023], ["S", "4e", 0.2787, 0.6357, 0.1096], ["O", "4e", 0.019, 0.1239, 0.7996], ["O", "4e", 0.0605, 0.6667, 0.1331], ["O", "4e", 0.1632, 0.1091, 0.1611], ["O", "4e", 0.2492, 0.5724, 0.9719], ["O", "4e", 0.2935, 0.57, 0.4965], ["O", "4e", 0.4017, 0.5684, 0.2369], ["O", "4e", 0.4112, 0.7339, 0.1029]], "relaxed_in": "r²SCAN+U (U = 1 eV on Cr)", "starting_structure": "a measured one from the Crystallography Open Database"}, "values": {"refractive_index_at_long_wavelengths": 1.49, "electronic_permittivity": 2.23, "refractive_index_at_589_nm": 1.5, "refractive_index_at_589_nm_by_polarisation": {"at 28° from a": 1.5, "along b": 1.5, "at 13° from c": 1.51}, "birefringence_at_long_wavelengths": 0.013, "birefringence_at_589_nm": 0.013, "abbe_number": 82, "onset_of_direct_absorption_at_1_per_μm_eV": 6.37, "onset_above_band_gap_eV": 2.48, "onset_of_direct_absorption_at_10_per_μm_eV": 9.08, "direct_absorption_at_589_nm_per_μm": 0, "efficiency_of_an_ideal_solar_cell_0.5_μm_thick_by_direct_absorption_percent": 0.0}, "ground_state": {"method": "r²SCAN+U", "program": "dft", "energy_above_hull_meV_per_atom": 26, "magnetic_order": "ferromagnetic", "kind_of_order_is_decided_in_this_method": false}, "notes_on_the_results": {"notes": ["Every transition is moved up by 1.57 eV, which makes the least direct gap 3.89 eV, as in HSE06. That is also its band gap.", "The transition across r²SCAN+U's least direct gap, at Γ, is forbidden or nearly so: its Kane energy 2|p|²/m is under 0.01 eV. No transition at that point up to 3.0 eV higher has a mean Kane energy of 1 eV.", "Direct absorption that is under 1 per μm, but can still matter in a thick piece, begins at the least direct gap of 3.89 eV.", "Some polarisation reaches 1 per μm at 6.20 eV, and at 7.15 eV all of them do, a spread of 0.95 eV. The first polarisation lies along b and the last nearly perpendicular to the bc plane, 90° apart. In between, the strongest absorption falls back to 1.2 per μm, at 7.01 eV.", "The remaining notes are on the crystal's structure and ground state.", "The magnetic order is undecided, since the lowest states are too close to rank with confidence."]}, "run_times": {"this_property": ["HSE06 single point with band energies (62 atoms, 12 k-points, bands at 6 k-points, spin-polarised): 1.9 min on 32 vCPUs (Intel Xeon).", "r²SCAN+U single point with independent-particle optics (62 atoms, 72 k-points, 36-point k-mesh for the optics, 315 bands, k·p interpolation between the k-points, spin-polarised): 2.6 min on 16 vCPUs (Intel Xeon).", "r²SCAN+U single point with independent-particle optics (62 atoms, 72 k-points, 1 k-point for the optics, 93 empty bands, spin-polarised): 3.0 min on 16 vCPUs (Intel Xeon).", "Together these used 2.5 vCPU-hours."]}}